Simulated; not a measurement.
{"formula": "Y6RuRh5", "space_group": "Cmmm", "property": "surface energy and work function", "of": {"face": "(0 2 1)", "termination": "half a plane of Rh, with Y at 0.40 Å, Rh at 0.83 Å, Y at 1.25 Å, Rh at 1.66 Å, Y at 2.07 Å and Ru at 2.48 Å beneath it as cut"}, "method": {"name": "r²SCAN on a slab", "program": "dft", "known_error": "In our r²SCAN tests, work functions were 0.2 eV too low on average and up to 0.7 (37 faces of 16 crystals), and five elements' mean surface energies within 21% of measurement; compounds' are untested."}, "notes": ["The surface stress is rough: in our test on one face of a metal, it went from 0.8 to 1.9 N/m with the mesh and the thickness.", "The cut leaves half of one plane on each side, and a face that ends in a whole plane can have very different values.", "The cut breaks 25.0 Y–Rh (2.95 to 2.97 Å), 14.6 Y–Y (3.40 to 3.44 Å), 12.5 Rh–Rh (3.41 to 3.42 Å), 4.2 Y–Ru (2.94 Å) and 2.1 Ru–Rh (3.41 Å) bonds per nm², for the two new faces together.", "The slab is bare and stoichiometric. A learned potential (PET-OMat) chose its cut and starting positions, from which r²SCAN relaxed it. A reconstruction may have been missed, and no other thickness was tried."], "values": {"surface_energy_J_per_m2": 1.63, "work_function_eV": 3.12, "tensile_surface_stress_averaged_over_directions_N_per_m": 1.7, "outer_atoms_move_out_from_slab_middle_A": {"Rh": -0.52}}, "structure": {"cell": {"a": 4.823, "b": 14.459, "c": 6.83}, "sites": [["Y", "4k", 0, 0, 0.2485], ["Y", "8n", 0, 0.3341, 0.2492], ["Ru", "2b", 0.5, 0, 0], ["Rh", "2c", 0.5, 0, 0.5], ["Rh", "4i", 0, 0.1666, 0], ["Rh", "4j", 0, 0.1674, 0.5]], "relaxed_in": "r²SCAN", "starting_structure": "a calculated one from the Alexandria database", "slab": {"atoms": 72, "thickness_A": 14.9, "surface_cell": {"a": 9.65, "b": 10.23, "gamma": 103.6}}}, "ground_state": {"method": "r²SCAN", "program": "dft", "energy_above_hull_meV_per_atom": 0, "magnetic_order": "none"}, "notes_on_the_results": {"notes": ["Another cut of this face gives 1.6 J/m², as the mean of its two sides."]}, "run_times": {"this_property": ["The learned potential PET-OMat, first guess at the structure, which DFT may not use (12 atoms): 7 s on 4 vCPUs (AMD EPYC).", "The learned potential PET-OMat, screening and relaxations of candidate slabs, 3 runs (at most 112 atoms): from 20 s (1 face) to 3.3 min (14 faces) on 16 vCPUs (AMD EPYC), summing to 4.5 min.", "r²SCAN relaxation in a fixed cell, 5 runs (cell with vacuum): from 41 s (24 atoms, 48 k-points, 5 steps) to 5.2 min (72 atoms, 16 k-points, 5 steps) on 16 vCPUs, summing to 14 min.", "r²SCAN single point, 9 runs: from 19 s (12 atoms, 864 k-points) to 8.8 min (72 atoms, 36 k-points, cell with vacuum) on 16 vCPUs, summing to 22 min.", "Together these used 11 vCPU-hours.", "These runs were for 5 cuts of its faces together."]}}